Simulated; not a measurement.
{"formula": "BaRh2GaP", "space_group": "I4mm", "property": "band gap", "method": {"name": "HSE06, without phonons or spin–orbit coupling", "program": "dft", "known_error": "In our tests HSE06 closed several narrow gaps, of up to 0.3 eV, and an optical one of 0.75 eV. A zero can also be false where the real crystal has a lower symmetry."}, "structure": {"cell": {"a": 4.093, "c": 12.366}, "sites": [["Ba", "2a", 0, 0, 0], ["Rh", "4b", 0, 0.5, 0.2313], ["Ga", "2a", 0, 0, 0.3424], ["P", "2a", 0, 0, 0.6454]], "relaxed_in": "r²SCAN", "starting_structure": "a calculated one from the Open Quantum Materials Database"}, "values": {"band_gap_eV": 0.0}, "ground_state": {"method": "r²SCAN", "program": "dft", "energy_above_hull_meV_per_atom": 0, "band_gap_eV": 0.0, "magnetic_order": "none"}, "run_times": {"this_property": ["HSE06 single point with band energies (5 atoms, 147 k-points, bands at 8 k-points): 22 s on 16 vCPUs (AMD EPYC)."]}}